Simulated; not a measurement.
{"formula": "AgCuHgSnTe4", "space_group": "I-4", "property": "relaxed structure and formation energy", "method": {"name": "r²SCAN+rVV10", "program": "dft", "known_error": "On compounds with a large volume per atom in our tests, it missed measured formation enthalpies by 0.06 eV per atom and volumes by 1.7% on average. Its competing phases and elements may have used any of our builds. Put on one zero, their energies agreed within 0.13 meV per atom in nine of ten, but about one magnetic run in fifty ended in another state."}, "notes": ["A learned potential took the relaxation's first steps, and DFT finished it. No distortion of lower symmetry was looked for, except any that an order of spins or orbitals brings, so the crystal may be unstable against one.", "The values with spin–orbit coupling rest on a further run, with no atom moved. All the others leave it out.", "The hull is built from a list of measured and predicted phases of these elements, in the same method. Most of those were relaxed by a learned potential and then loosely by DFT, which in a few left the potential's cell as it was.", "In our tests the cohesive energies of 22 transition metals missed by 0.4 eV per atom on average, and a compound carries its elements' errors in proportion.", "Our list of phases has no other structure of this formula, so none was compared.", "r²SCAN+rVV10 puts Cu's and Ag's filled d levels too high, so such a compound's gap is typically 0.6 to 1.1 eV too narrow, and can close."], "caution": "Some of these results are doubtful; see the notes after them.", "structure": {"cell": {"a": 6.367, "c": 12.411}, "sites": [["Ag", "2a", 0, 0, 0], ["Cu", "2b", 0, 0, 0.5], ["Hg", "2c", 0, 0.5, 0.25], ["Sn", "2d", 0, 0.5, 0.75], ["Te", "8g", 0.2331, 0.2397, 0.6133]], "relaxed_in": "r²SCAN+rVV10", "before_relaxation": {"source": "a calculated one from the Open Quantum Materials Database", "space_group": "I-4", "cell": {"a": 6.47, "c": 12.593}, "sites": [["Ag", "2a", 0, 0, 0], ["Cu", "2b", 0, 0, 0.5], ["Hg", "2c", 0, 0.5, 0.25], ["Sn", "2d", 0, 0.5, 0.75], ["Te", "8g", 0.2338, 0.2411, 0.6126]]}}, "values": {"formation_energy_eV_per_atom": -0.154, "energy_above_hull_meV_per_atom": 10, "cohesive_energy_eV_per_atom": 2.85, "band_gap_eV": 0.0, "states_at_fermi_level_per_eV_per_atom": 0.02, "unenhanced_sommerfeld_coefficient_mJ_per_K2_per_mol_of_atoms": 0.06, "density_g_per_cm3": 6.61, "volume_Å3_per_atom": 31.44, "magnetic_order": "none", "formation_energy_with_spin_orbit_eV_per_atom": -0.154, "band_gap_with_spin_orbit_eV": 0.0, "states_at_fermi_level_with_spin_orbit_per_eV_per_atom": 0.02, "dimensions_of_bonding": 3, "is_polar": false, "nearest_neighbours_Å": {"Cu–Te": 2.55, "Ag–Te": 2.76, "Sn–Te": 2.8, "Hg–Te": 2.84}, "neighbours": {"Ag": "4 Te at 2.76 Å [AgTe₄ tetrahedron, angles 105 to 119°]", "Cu": "4 Te at 2.55 Å [CuTe₄ tetrahedron]", "Hg": "4 Te at 2.84 Å [HgTe₄ tetrahedron]", "Sn": "4 Te at 2.80 Å [SnTe₄ tetrahedron, angles 105 to 112°]", "Te": "1 Cu at 2.55 Å, 1 Ag at 2.76 Å, 1 Sn at 2.80 Å and 1 Hg at 2.84 Å"}, "lowest_mixture_of_other_formulas": [{"formula": "Cu5Sn2Te7", "space_group": "C2", "share_of_atoms": 0.35, "formation_energy_eV_per_atom": -0.16, "structure_is_from": "the Materials Project"}, {"formula": "AgSnTe2", "space_group": "R-3m", "share_of_atoms": 0.3, "formation_energy_eV_per_atom": -0.208, "structure_is_by_analogy": true}, {"formula": "HgTe", "space_group": "F-43m", "share_of_atoms": 0.25, "formation_energy_eV_per_atom": -0.161, "structure_is_from": "the Materials Project"}, {"formula": "Ag2Te", "space_group": "P2_1/c", "share_of_atoms": 0.075, "formation_energy_eV_per_atom": -0.081, "structure_is_from": "the Materials Project"}, {"formula": "Te", "share_of_atoms": 0.025}], "energy_above_that_mixture_meV_per_atom": 10}, "notes_on_the_results": {"notes": ["The states at the Fermi level are averaged over about 0.1 eV. Its bands overlap so little that this average may be what gives it most of them, so they and the Sommerfeld coefficient are only rough.", "Through its 4 Te, Ag shares corners with 4 Cu, 4 Hg and 4 Sn. Through its 4 Te, Cu shares corners with 4 Ag, 4 Hg and 4 Sn. Through its 4 Te, Hg shares corners with 4 Ag, 4 Cu and 4 Sn. Through its 4 Te, Sn shares corners with 4 Ag, 4 Cu and 4 Hg.", "The formation energy is relative to fcc Ag, fcc Cu, solid Hg, grey Sn and trigonal Te.", "No lower state came from starting with parallel spins.", "It has no gap, as the valence and conduction bands overlap, by at least 0.04 eV.", "With spin–orbit coupling it has no gap, as the valence and conduction bands overlap by at least 0.20 eV. Without it there is none, as they overlap by at least 0.04 eV. The two overlaps come from different k-points, so a change in them needn't all be the coupling's."]}, "run_times": {"relaxation_and_ground_state": ["The learned potential PET-MAD, first guess at the structure, which DFT may not use (8 atoms): 11 s on 4 vCPUs (Intel Xeon).", "r²SCAN+rVV10 single point, 5 runs (8 atoms): from 17 s (128 k-points, light settings) to 44 s (432 k-points) on 4 vCPUs (Intel Xeon), summing to 2.2 min.", "r²SCAN+rVV10 relaxation (8 atoms, 144 k-points, 5 steps): 43 s on 4 vCPUs (Intel Xeon Platinum 8488C).", "r²SCAN+rVV10 single point with band energies (8 atoms, 200 k-points, bands at 144 k-points): 15 s on 16 vCPUs (AMD EPYC).", "r²SCAN+rVV10 single point with band energies (8 atoms, 200 k-points, bands at 476 k-points): 4 s on one H100 GPU.", "r²SCAN+rVV10 single point with band energies (8 atoms, 200 k-points, bands at 8 k-points): 13 s on 4 vCPUs (AMD EPYC).", "r²SCAN+rVV10 single point with density of states (8 atoms, 75 k-points, 600-point k-mesh for the density of states): 54 s on 4 vCPUs (Intel Xeon 6975P-C).", "r²SCAN+rVV10+SOC single point with density of states (8 atoms, 75 k-points, 600-point k-mesh for the density of states): 9 s on one H100 GPU.", "r²SCAN+rVV10+SOC single point with band energies (8 atoms, 75 k-points, bands at 9 k-points): 2.0 min on 4 vCPUs (AMD EPYC 7R13).", "Together these used 29 vCPU-minutes and 13 s of an H100."]}}